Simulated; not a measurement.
{"formula": "YMnO3", "space_group": "P6_3cm", "property": "relaxed structure and ground state", "method": {"name": "B3LYP", "program": "dft", "in_general": "The crystal is relaxed with density functional theory in a plane-wave PAW code, using B3LYP, a hybrid functional that was fitted to molecules, with a fifth of exact exchange, with spin. DFT starts from a learned potential's guess (PET-MAD or PET-OMat) where that lies near the starting structure, and from the starting structure too where the guess goes far. A few collinear magnetic orders are tried wherever a moment survives, and the relaxation keeps the starting symmetry unless such an order lowers it. All this is at 0 K, for perfectly ordered crystals, without zero-point energy, spin–orbit coupling, a Hubbard U or long-range dispersion forces. Here r²SCAN relaxes each crystal first and searches its magnetic orders. B3LYP then relaxes it again on a coarser k-mesh, and its energy is corrected to the usual mesh by the change that r²SCAN shows between the two. In HSE06, where we tested it, that leaves an error of about 2 meV per atom in an insulator, and up to 20 in a metal. Where both functionals give a crystal no moments and a gap of over 0.15 eV, and r²SCAN shows that the coarser mesh displaces its structure, that is corrected in the same way."}, "values": {"volume_Å3_per_atom": 12.64, "density_g_per_cm3": 5.04, "formation_energy_eV_per_atom": -3.075, "band_gap_eV": 2.88, "least_direct_gap_eV": 2.88, "magnetic_order": "ferrimagnetic", "net_spin_moment_μB_per_formula_unit": 1.33, "largest_atomic_spin_moment_μB": 3.22}, "structure": {"cell": {"a": 6.179, "c": 11.469}, "sites": [["Y", "2a", 0, 0, 0], ["Y", "4b", "1/3", "2/3", 0.0427], ["Mn", "6c", 0.3339, 0, 0.2746], ["O", "2a", 0, 0, 0.2979], ["O", "4b", "1/3", "2/3", 0.2556], ["O", "6c", 0.3078, 0, 0.1118], ["O", "6c", 0.3588, 0, 0.437]], "relaxed_in": "B3LYP", "starting_structure": "a measured one from the Crystallography Open Database", "before_relaxation": {"space_group": "P6_3cm", "cell": {"a": 6.139, "c": 11.407}, "sites": [["Y", "2a", 0, 0, 0], ["Y", "4b", "1/3", "2/3", 0.0408], ["Mn", "6c", 0.3352, 0, 0.2743], ["O", "2a", 0, 0, 0.2961], ["O", "4b", "1/3", "2/3", 0.2557], ["O", "6c", 0.3083, 0, 0.1116], ["O", "6c", 0.3587, 0, 0.4371]]}}, "measured": ["Measured at 293 K: a = 6.139 Å and c = 11.407 Å (Acta Crystallographica C, 2001; COD 2011820). The relaxed volume is 1.9% larger. In the measured cell, the relaxed fractional coordinates put every atom within 0.02 Å of its measured place."], "notes_on_the_results": {"notes": ["Relaxed YMnO₃: space group P6_3cm, 30 atoms in the primitive cell, 12.64 Å³ per atom, 5.04 g/cm³", "Neighbours: Y1 and Y2 have 7 O at 2.28 to 2.44 Å [more O from 3.29 Å]. Mn has 5 O (2 at 1.87, 2 at 2.07 and 1 at 2.08 Å) [MnO₅ trigonal bipyramid]. O1 and O2 have 3 Mn at 2.07 to 2.08 Å and 1 Y at 2.32 to 2.44 Å. O3 and O4 have 1 Mn at 1.87 Å and 3 Y at 2.28 to 2.33 Å. The shortest Y–Mn distance is 3.31 Å, Mn–Mn 3.56 Å and Y–Y 3.57 Å.", "Formation energy: −3.075 eV per atom, from hcp Y (space group P6_3/mmc, antiferromagnetic in the lowest state that our search found in B3LYP, unlike the real metal), antiferromagnetic δ-Mn (space group Im-3m, not its usual form) and O₂ molecules.", "Magnetism: undecided, since the lowest states are too close to rank with confidence. One has opposed spins and no net moment, and the results here are for another, which is ferrimagnetic, with a net moment of 1.33 μB per formula unit (μ₀M = 0.246 T). That doubt is from r²SCAN's search. Spins are opposed in 2/3 of the Mn–Mn pairs at 3.57 Å. The moments within atomic spheres, whose radii are about 0.4 of each atom's shortest bond and so grow with it, are Mn 3.22 and −3.18 μB. r²SCAN searched the magnetic orders from 13 collinear starts, and its best with opposed spins was then relaxed in B3LYP, as were parallel spins. In B3LYP it lies 48 meV per Mn below them. In r²SCAN itself, the best order with opposed spins lies 39 meV per Mn below parallel spins. The parallel state has little or no gap there.", "r²SCAN had relaxed the crystal to 12.35 Å³ per atom.", "Band gap (B3LYP): 2.88 eV, direct, at Γ. Both edges belong to the majority spin. On this structure r²SCAN's gap is 0.98 eV, and direct."], "on_the_method": {"caveats": ["Its ground state is ferrimagnetic by opposed spins, unequal in size or number, on sites that are all alike in the starting structure."]}}, "run_times": {"this_calculation": ["r²SCAN single point, 10 runs (spin-polarised): from 19 s (30 atoms, 32 k-points) to 9.3 min (60 atoms, 72 k-points) on 4 vCPUs, summing to 27 min.", "r²SCAN single point, 16 runs (spin-polarised): from 12 s (30 atoms, 100 k-points, light settings) to 68 s (30 atoms, 144 k-points) on 16 vCPUs, summing to 8.8 min.", "r²SCAN relaxation, 3 runs (30 atoms, spin-polarised, 5 steps): from 70 s (32 k-points) to 4.5 min (75 k-points) on 4 vCPUs, summing to 6.9 min.", "r²SCAN relaxation (60 atoms, 24 k-points, spin-polarised, 6 steps): 89 s on 16 vCPUs (AMD EPYC).", "B3LYP single point, 2 runs (30 atoms, 32 k-points, spin-polarised): 1.7 to 2.9 min each on 32 vCPUs.", "B3LYP single point (30 atoms, 24 k-points, spin-polarised): 92 s on 16 vCPUs (Intel Xeon).", "PBEsol+U single point, 4 runs (30 atoms, spin-polarised): from 13 s (12 k-points) to 15 s (18 k-points) on 4 vCPUs (AMD EPYC), summing to 57 s.", "PBEsol+U search for the lowest filling of the orbitals, 2 runs (30 atoms, spin-polarised, light settings): 15 s (12 k-points) and 34 s (18 k-points) on 4 vCPUs (AMD EPYC).", "B3LYP single point, 2 runs (30 atoms, 32 k-points, spin-polarised): 3.0 to 9.2 min each on 32 vCPUs (AMD EPYC).", "B3LYP relaxation, 2 runs (30 atoms, 32 k-points, spin-polarised): 3.9 min (6 steps) and 4.0 min (5 steps) on 32 vCPUs.", "r²SCAN single point with band energies, 2 runs (30 atoms, 108 k-points, spin-polarised): 28 s (bands at 14 k-points) and 92 s (bands at 107 k-points) on 16 vCPUs.", "B3LYP single point with band energies (30 atoms, 24 k-points, bands at 1 k-point, spin-polarised): 2.6 min on 16 vCPUs (Intel Xeon).", "Together these used 20 vCPU-hours."]}}